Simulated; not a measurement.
{"formula": "CuGeTeO6", "space_group": "C2/c", "property": "electric field gradients and quadrupole couplings", "method": {"name": "r²SCAN+U (U = 3 eV on Cu)", "program": "dft", "known_error": "In our tests on 74 crystals, none a known magnet or with a U, 83 quadrupole couplings lay typically 10% from the measured ones, but small ones can be far off, and in four salts with nearly degenerate d orbitals Fe's Mössbauer splittings were mostly 1.6 to 3 times too large."}, "notes": ["The gradients are for atoms at rest. Vzz is the tensor's principal value of largest size. A coupling is the size of eQVzz/h, for the isotope's tabulated quadrupole moment Q (Stone, IAEA, INDC(NDS)-0833, 2021). A site's number counts its element's sites in the structure's order.", "Spin–orbit coupling is left out, which can move the gradients at and beside Te. In our tests it moved some heavy elements' by next to nothing, and Bi's in Bi₂Se₃ by over half.", "The gradients are those of the magnetic state, whose order, uneven filling of the orbitals or slight distortion can give a site a gradient or an asymmetry that the structure's symmetry forbids. Where it makes a site's atoms differ, the largest is given. An NQR line leaves out the hyperfine field of that order, which would split it.", "The remaining notes are on the crystal's structure and ground state.", "In our tests on ten oxides and oxychlorides of divalent Cu, the gap in r²SCAN with a U missed measured ones by 0.4 eV on average, and was from 1.0 too narrow to 0.4 too wide.", "r²SCAN+U can choose the wrong magnetic order, or give one to a crystal that really has none.", "With a U, an order of the d orbitals can distort a crystal far more than it really does."], "caution": "The crystal's structure or ground state is in some doubt; see the notes after the results.", "structure": {"cell": {"a": 4.962, "b": 8.68, "c": 9.024, "beta": 90.41}, "sites": [["Cu", "4a", 0, 0, 0], ["Ge", "4e", 0, 0.3103, 0.25], ["Te", "4e", 0, 0.6422, 0.25], ["O", "8f", 0.143, 0.4754, 0.1348], ["O", "8f", 0.1711, 0.1557, 0.1308], ["O", "8f", 0.1848, 0.2042, 0.6384]], "relaxed_in": "r²SCAN+U (U = 3 eV on Cu)", "starting_structure": "a calculated one from the Alexandria database"}, "values": {"sites": {"Cu": {"Vzz_1e21_V_per_m2": 22.0, "asymmetry": 0.76, "Vzz_axis": "towards a neighbouring O", "isotope": "63Cu", "quadrupole_coupling_size_MHz": 117, "highest_NQR_line_MHz": 64.0}, "Ge": {"Vzz_1e21_V_per_m2": -5.18, "asymmetry": 0.59, "isotope": "73Ge", "quadrupole_coupling_size_MHz": 24.5, "highest_NQR_line_MHz": 3.97}, "Te": {"Vzz_1e21_V_per_m2": 8.45, "asymmetry": 0.37}, "O1": {"Vzz_1e21_V_per_m2": -12.3, "asymmetry": 0.53, "isotope": "17O", "quadrupole_coupling_size_MHz": 7.61, "highest_NQR_line_MHz": 2.18}, "O2": {"Vzz_1e21_V_per_m2": -12.3, "asymmetry": 0.47, "isotope": "17O", "quadrupole_coupling_size_MHz": 7.64, "highest_NQR_line_MHz": 2.2}, "O3": {"Vzz_1e21_V_per_m2": -12.2, "asymmetry": 0.72, "isotope": "17O", "quadrupole_coupling_size_MHz": 7.55, "highest_NQR_line_MHz": 2.09}}}, "ground_state": {"method": "r²SCAN+U", "program": "dft", "energy_above_hull_meV_per_atom": 31, "magnetic_order": "antiferromagnetic"}, "notes_on_the_results": {"notes": ["By Löwdin's projections, Cu's d orbitals hold 9.20 electrons, and dxy + dx²−y² − (dxz + dyz)/2 − dz² is +0.69, with z along the axis of Vzz. These counts move charge from anions to cations, so they compare only between sites with like neighbours, and to about 0.03 electron. A positive imbalance makes Vzz more positive, but uneven p orbitals, which aren't counted, often outweigh it.", "The remaining notes are on the crystal's structure and ground state.", "The crystal's relaxation began in space group P-31c with 18 atoms in the primitive cell, and didn't keep that symmetry.", "The electrons with a U may settle in several states, and this is the lowest that a search found in this cell."]}, "run_times": {"this_property": ["r²SCAN+U single point with electric field gradients (18 atoms, 240 k-points, spin-polarised): 52 s on 16 vCPUs (AMD EPYC).", "r²SCAN+U single point (18 atoms, 240 k-points, spin-polarised): 73 s on 16 vCPUs (AMD EPYC).", "Together these used 33 vCPU-minutes."]}}